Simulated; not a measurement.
{"formula": "Sc4Bi3Sb", "space_group": "P2/c", "property": "Mössbauer parameters", "of": {"nucleus": "121Sb"}, "method": {"name": "r²SCAN+rVV10", "program": "dft", "known_error": "In our tests its isomer shifts missed 16 measured ones by 0.5 mm/s on average, and its quadrupole couplings missed 83 measured ones of various elements, three of them Sb's, by 10% in the median."}, "notes": ["The parameters are for atoms at rest. Velocities are for the γ ray of 37.13 keV. The coupling is eQVzz, for the ground level's tabulated quadrupole moment Q of −543 mb (Stone, IAEA, INDC(NDS)-0833, 2021).", "The isomer shift is against InSb, from the density at the nucleus by a straight line that is fitted to the measured shifts of 16 sites. In our tests that line put InSb itself at +0.47 mm/s, and not at zero. How well it ranks similar crystals hasn't been tested.", "Spin–orbit coupling is left out, which can move the gradients at and beside Bi and Sb. In our tests it moved some heavy elements' by next to nothing, and Bi's in Bi₂Se₃ by over half."], "caution": "Some of these results are doubtful; see the notes after them.", "structure": {"cell": {"a": 7.294, "b": 8.41, "c": 7.292, "beta": 109.47}, "sites": [["Sc", "4g", 0.2519, 0.1278, 0.0027], ["Sc", "4g", 0.2549, 0.3777, 0.4996], ["Bi", "2e", 0, 0.1251, 0.25], ["Bi", "2e", 0, 0.6249, 0.25], ["Bi", "2f", 0.5, 0.8749, 0.25], ["Sb", "2f", 0.5, 0.3752, 0.25]], "relaxed_in": "r²SCAN+rVV10", "starting_structure": "a calculated one from the Alexandria database"}, "values": {"sites": {"Sb": {"isomer_shift_mm_per_s": 1.36, "quadrupole_coupling_mm_per_s": -0.03}}}, "ground_state": {"method": "r²SCAN+rVV10", "program": "dft", "energy_above_hull_meV_per_atom": 7, "magnetic_order": "none"}, "notes_on_the_results": {"notes": ["At Sb, a coarser mesh of k-points changes the quadrupole coupling by 0.01 mm/s.", "So its gradient, in 10²¹ V/m², isn't given as a value: Vzz = +0.076 at 30° to its shortest bond (to Sc) and η = 0.90.", "By Löwdin's projections, Sb's valence shell holds 1.61 s and 4.11 p electrons, of which the p orbital along the axis of Vzz holds 1.37 electrons, and the two across it 1.37 each on average. These counts move charge from anions to cations, so they compare only between sites with like neighbours, and to about 0.03 electron. In our tests an imbalance of under 0.2 electron followed the gradient poorly. In a few test crystals an s electron was worth about −19 mm/s of shift, and a p electron +1."]}, "run_times": {"this_property": ["r²SCAN+rVV10 single point with electric field gradients, 2 runs (16 atoms): 21 s (210 k-points) and 49 s (480 k-points) on 16 vCPUs.", "r²SCAN+rVV10 single point (16 atoms, 210 k-points): 32 s on 16 vCPUs (AMD EPYC).", "Together these used 27 vCPU-minutes."]}}